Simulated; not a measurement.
{"title": "Diffusion of Be through NiAl, by Ni vacancies", "series": ["Be in intermetallic compounds, on a host atom's site", "Guests in NiAl, on the Ni site"], "method": "Plane-wave PAW DFT in our DFT code, in a neutral periodic cell of the ideal crystal, of fixed size, at 0 K, with no zero-point energy or spin–orbit coupling. The learned potential PET-OMat-S 1.0 proposed starting structures, and gives none of the values. r²SCAN relaxed them with quicker settings: a 2×2×2 k-mesh, a smearing of 0.2 eV, coarser grids, larger cores for a host's late metals, and plane waves that fade out around 390 eV. r²SCAN's energies are single points at those structures, on a 6×6×6 mesh (interpolated from a coarser one) with that cutoff at 510 eV and a search for lower electronic and magnetic states, and are extrapolated from a smearing of 0.1 eV to none. PBEsol, RPBE and optB86b-vdW gave single points on the coarse mesh, with spin only where r²SCAN has moments and with those structures stretched to each one's own lattice, and take r²SCAN's correction for the mesh.", "search": "The potential found 7 forms and tried 39 paths between them. r²SCAN then made 8 relaxations, screened the saddles that could matter by single points, and made 4 climbing-image elastic bands, from bent starts. No saddle's vibrations were calculated. The search allows one vacancy, within 5.2 Å of the guest, and at most one host atom on a wrong site, so it leaves out clusters of vacancies. This is diffusion through the perfect lattice, while in a real film grain boundaries are often much faster.", "definitions": "The migration barrier is the highest saddle of the lowest path found on which the guest can travel without end, over the defect's lowest form. The pair has to travel as a whole, so the vacancy must also get round the guest, or leave it and come back. A binding energy is positive where the two attract. The activation energies are the highest saddle over the lone guest on its site, with and without the cost of making the vacancy, and hold at low temperature while few guests are paired. But where a vacancy costs less than the binding energy, most guests on these sites are paired in equilibrium, so the one with equilibrium vacancies counts from the pair, and equals the migration barrier. Clusters aren't allowed for. A guest that prefers another sort of site has to pay that difference too. A removed host atom goes to a reservoir at either of two limits. Each is where the host meets that pure element (face-centred cubic Ni; face-centred cubic Al) or, if that comes first, where the other element's vacancies cost nothing. Each method has its own limits, which are named as in r²SCAN. These are outer bounds, which ignore antisites, the host's other compounds and any that the guest would form. A relaxation volume is by how much the defect would swell a free crystal, and directions are on the conventional cell's three axes.", "known_errors": "Against measurements, the main method's activation energies with equilibrium vacancies, taken at a pure element's chemical potential or midway between the two and not at these records' narrower limits, were 51% off on average (2.25 eV, and at worst 101% too high, for Mo in MoSi₂) for 10 cases in TiC, ZrC, NbC, NiAl, MoSi₂, TiSi₂, CoSi₂ and TiN, and 9 were too high. That misses our mark for the values. The other functionals erred alike. The cell's size and the search's limits explain a part. The rest, which wasn't tested, is probably that real samples are off stoichiometry, and diffuse by clusters of defects or along boundaries. So diffusion in a real film may be many decades faster. The barrier wasn't checked apart from the other terms. In tests, a final mesh 1.6 times as dense moved 9 barriers by 0.01 eV on average (0.4% of their size, and 0.03 eV at most), and 21 vacancies' formation energies by 0.03 eV on average (1.4% of their size, and 0.13 eV at most). Cells of twice the size moved 14 barriers by 0.09 eV on average (3.0% of their size, and 0.39 eV at most), and 12 vacancies' formation energies by 0.07 eV on average (2.3% of their size, and 0.29 eV at most). VASP in our DFT code's place moved 7 barriers by 0.01 eV on average (0.3% of their size, and 0.02 eV at most), and 4 vacancies' formation energies by 0.01 eV on average (0.3% of their size, and 0.02 eV at most). The search can miss a lower path or form. Of 53 routes that a test searched again, twice as hard and with other potentials, 4 ended with a saddle or a resting form over 0.1 eV lower, and 2 with one that much higher, by up to 23% of the barrier. Binding energies are less sure in proportion. The denser mesh moved 7 of them by 0.03 eV on average (9% of their size, and 0.06 eV at most), and the larger cells moved 10 by 0.04 eV (10%, and 0.14 eV at most).", "doubts": ["Some of these results are doubtful; see the notes after them."], "host": {"name": "NiAl", "structure": "CsCl type", "space_group": "Pm-3m (221)", "r²SCAN lattice constants, Å": [2.864, 2.864, 2.864], "r²SCAN bulk modulus, GPa": 176, "supercell": "108 sites, at least 12.15 Å from their images", "formation energy, eV per atom": {"r²SCAN": -0.67, "PBEsol": -0.67, "RPBE": -0.64, "optB86b-vdW": -0.66}, "r²SCAN mean Bader charges, e": {"Ni": -1.94, "Al": 1.94}, "r²SCAN chemical potentials, in eV from the pure elements'": {"Ni-rich": {"Ni": 0.0, "Al": -1.35}, "Al-rich (where Ni vacancies cost nothing)": {"Ni": -1.06, "Al": -0.29}}}, "values": {"migration barrier, eV": {"r²SCAN": 2.61, "PBEsol": 2.43, "RPBE": 2.18, "optB86b-vdW": 2.29}, "vacancy's formation energy, eV": {"against pure Ni": {"r²SCAN": 1.06, "PBEsol": 1.12, "RPBE": 1.04, "optB86b-vdW": 1.06}, "Ni-rich": {"r²SCAN": 1.06, "PBEsol": 1.12, "RPBE": 1.04, "optB86b-vdW": 1.06}, "Al-rich (where Ni vacancies cost nothing)": {"r²SCAN": 0.0, "PBEsol": 0.0, "RPBE": 0.0, "optB86b-vdW": 0.0}}, "activation energy with equilibrium vacancies, eV": {"Ni-rich": {"r²SCAN": 3.65, "PBEsol": 3.53, "RPBE": 3.21, "optB86b-vdW": 3.33}, "Al-rich (where Ni vacancies cost nothing)": {"r²SCAN": 2.61, "PBEsol": 2.43, "RPBE": 2.18, "optB86b-vdW": 2.29}}, "binding energy of the lowest pair, eV": {"r²SCAN": 0.02, "PBEsol": 0.02, "RPBE": 0.02, "optB86b-vdW": 0.02}, "activation energy at a fixed concentration of vacancies, eV": {"r²SCAN": 2.59, "PBEsol": 2.41, "RPBE": 2.17, "optB86b-vdW": 2.27}, "r²SCAN binding energy of a pair 4.96 Å apart, eV": 0.02, "the path's highest hop that moves the guest": {"in which": "the guest moves 2.35 Å and an atom of Al moves 2.18 Å", "its top over the lowest pair, eV": {"r²SCAN": 1.4, "PBEsol": 1.24, "RPBE": 1.13, "optB86b-vdW": 1.18}}, "directions": "That barrier is for travel in all three dimensions.", "agreement": "r²SCAN, PBEsol, RPBE and optB86b-vdW put the migration barrier from 2.18 to 2.61 eV, a spread of 16% of r²SCAN's value."}, "rates": {"about": "Each is log₁₀ of a rate in s⁻¹, as ν exp(−E/kT) with that functional's energy. ν is 4.2 THz, the frequency in a sine-shaped well of the limiting hop's r²SCAN height, length and mass. That leaves out the entropy and the number of equivalent hops, which can add two or more decades, and an error of 0.1 eV is 0.75 decades at 400 °C.", "one pair's passages over the highest saddle": {"100 °C": {"r²SCAN": -22.6, "PBEsol": -20.2, "RPBE": -16.9, "optB86b-vdW": -18.3}, "400 °C": {"r²SCAN": -6.9, "PBEsol": -5.6, "RPBE": -3.7, "optB86b-vdW": -4.5}, "800 °C": {"r²SCAN": 0.4, "PBEsol": 1.2, "RPBE": 2.4, "optB86b-vdW": 1.9}}}, "the lowest form, in r²SCAN": {"form": "The guest is on a site of Ni, 0.03 Å from its centre. Empty site: Ni (4.9 Å from the guest).", "guest's nearest atoms' distances, Å": {"Al": [2.48, 2.48, 2.49, 2.51, 2.51, 2.51, 2.52, 2.54], "Ni": [2.81, 2.81, 2.83, 2.86, 2.86, 2.87]}, "guest's Bader charge, e": 0.15, "guest's Bader volume, Å³": 8.7, "guest's moment, μB": 0.0, "relaxation volume, Å³": -3.0, "atoms around the guest (x y z from it, Å)": "Al -1.42 1.42 -1.46; Al -1.41 -1.46 1.42; Al 1.47 1.42 1.42; Al -1.42 -1.46 -1.46; Al 1.46 1.42 -1.45; Al 1.46 -1.46 1.43; Al 1.46 -1.46 -1.45; Al -1.46 1.47 1.47; Ni -2.81 0.00 0.00; Ni 0.00 2.81 0.00; Ni 0.00 0.00 2.83; Ni 0.02 -0.02 -2.86; Ni 0.02 -2.86 -0.01; Ni 2.87 -0.02 -0.01"}, "the highest saddle, in r²SCAN": {"on a hop in which": "an atom of Ni moves 2.9 Å", "that atom's nearest atoms' distances, Å": {"Be": [1.98], "Al": [2.28, 2.3, 2.55]}, "guest's nearest atoms' distances, Å": {"Ni": [1.98, 2.1, 2.17, 2.31, 2.41, 2.5], "Al": [2.41, 2.46]}, "guest's moment, μB": 0.0, "relaxation volume, Å³": 3.2, "atoms around the guest (x y z from it, Å)": "Ni -0.11 -1.53 -1.26; Ni 1.41 1.02 1.18; Ni -1.64 0.89 1.12; Ni 1.21 0.88 -1.75; Al -0.13 2.38 -0.30; Ni -1.46 0.85 -1.72; Al -1.36 -1.83 0.94; Ni 1.15 -1.93 1.08; Al -0.06 -0.39 2.60; Al 2.57 -0.58 -0.39; Al -3.02 -0.49 -0.46; Al -0.15 -0.52 -3.33; Al -0.15 2.38 2.54"}, "path": {"about": "Energies here are r²SCAN's with the quicker settings, over form A, which is the lowest with the final ones. These hops can be repeated without end, and each round advances the guest by 2.03 Å along [1 1 0] on average.", "forms": {"A": {"energy, eV": 0.0, "form": "The guest is on a site of Ni, 0.03 Å from its centre. Empty site: Ni (4.9 Å from the guest)."}, "B": {"energy, eV": 0.01, "form": "The guest is on a site of Ni, 0.05 Å from its centre. Empty site: Ni (4.0 Å from the guest)."}, "C": {"energy, eV": 0.82, "form": "The guest is on a site of Al, 0.2 Å from its centre. Empty or shared site: Ni (2.4 Å from the guest). An atom of Al (2.4 Å from the guest) stands on a site of Ni."}, "D": {"energy, eV": 1.07, "form": "The guest is on a site of Al, 0.17 Å from its centre. Empty or shared site: Ni (2.6 Å from the guest). An atom of Al (2.5 Å from the guest) stands on a site of Ni."}}, "hops": [{"from": "B", "to": "C", "in which": "the guest moves 2.35 Å and an atom of Al moves 2.18 Å", "top, eV": 1.38}, {"from": "C", "to": "D", "in which": "an atom of Ni moves 2.9 Å", "top, eV": 2.62}, {"from": "D", "to": "C", "in which": "an atom of Ni moves 2.9 Å", "top, eV": 2.62}, {"from": "C", "to": "C", "in which": "an atom of Al moves 2.23 Å and an atom of Al moves 2.23 Å", "top, eV": 1.73}, {"from": "C", "to": "B", "in which": "the guest moves 2.35 Å and an atom of Al moves 2.18 Å", "top, eV": 1.38}]}, "notes_on_the_results": {"doubts": ["A host atom's hop limits the path, and atoms can take wrong sites well under its top. Cycles with two host atoms on wrong sites weren't tried, so the barrier is an upper bound."]}, "run_times": ["r²SCAN relaxation of the perfect supercell, in our DFT code (108 atoms): 32 s on 16 vCPUs (AMD EPYC).", "r²SCAN single points at the full cutoff, on the fine mesh with a search for lower electronic states, and on the coarse mesh, in our DFT code, 2 runs (107 to 108 atoms): 1,017 to 1,197 s each on 16 vCPUs (AMD EPYC).", "single points in PBEsol, RPBE, optB86b-vdW, in our DFT code, 2 runs (107 to 108 atoms): 82 to 93 s each on 8 vCPUs (AMD EPYC).", "relaxations of a reference crystal or molecule in each functional, in our DFT code, 8 runs (1 to 2 atoms): 6 to 23 s each on 8 vCPUs (AMD EPYC, Intel Xeon).", "a search for forms and paths with the learned potential PET-OMat-S 1.0, which only proposes structures (107 atoms): 325 s on 8 vCPUs (AMD EPYC).", "a stretch of the search for the lowest path, which is many r²SCAN relaxations and elastic bands, in our DFT code (107 atoms): 77 s on one H100.", "r²SCAN single points at the full cutoff, on the fine mesh with a search for lower electronic states, and on the coarse mesh, in our DFT code, 4 runs (107 to 108 atoms): 49 to 51 s each on one H100.", "single points in PBEsol, RPBE, optB86b-vdW, in our DFT code, 2 runs (107 to 108 atoms): 14 to 24 s each on one H100.", "a search for single sites' forms with the learned potential PET-OMat-S 1.0, which only proposes structures, 2 runs (107 to 108 atoms): 48 to 409 s each on 4 vCPUs (AMD EPYC, Intel Xeon).", "r²SCAN relaxations of one site, in our DFT code, 2 runs (107 to 108 atoms): 25 to 44 s each on 8 vCPUs (AMD EPYC)."]}